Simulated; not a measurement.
{"formula": "BaSbS2F", "space_group": "P-1", "property": "relaxed structure and formation energy", "method": {"name": "r²SCAN+rVV10", "program": "dft", "known_error": "On layered crystals in our tests, it missed measured formation enthalpies by 0.08 eV per atom and volumes by 1.9% on average. Its competing phases and elements may have used one too. Put on one zero, their energies agreed within 0.13 meV per atom in nine of ten, but about one magnetic run in fifty ended in another state."}, "notes": ["A learned potential took the relaxation's first steps, and DFT finished it. No distortion of lower symmetry was looked for, except any that an order of spins or orbitals brings, so the crystal may be unstable against one.", "The values with spin–orbit coupling rest on a further run, with no atom moved. All the others leave it out.", "The hull is built from a list of measured and predicted phases of these elements, in the same method. Most of those were relaxed by a learned potential and then loosely by DFT, which in a few left the potential's cell as it was.", "A label such as Ba1 counts that element's sites, in the structure's order.", "Our list of phases has no other structure of this formula, so none was compared.", "The gap in r²SCAN+rVV10 is typically 20 to 30% too narrow, by our tests."], "structure": {"cell": {"a": 6.045, "b": 6.194, "c": 13.457, "alpha": 85.16, "beta": 85.74, "gamma": 89.75}, "sites": [["Ba", "2i", 0.2292, 0.4756, 0.114], ["Ba", "2i", 0.2707, 0.0167, 0.8872], ["Sb", "2i", 0.2359, 0.9694, 0.373], ["Sb", "2i", 0.2686, 0.6163, 0.6259], ["S", "2i", 0.1485, 0.361, 0.3804], ["S", "2i", 0.2156, 0.9569, 0.1981], ["S", "2i", 0.2841, 0.5282, 0.8001], ["S", "2i", 0.3454, 1.012, 0.628], ["F", "2i", -0.0001, 0.7504, 0.0013], ["F", "2i", 0.4999, 0.2532, 0.9983]], "relaxed_in": "r²SCAN+rVV10", "before_relaxation": {"source": "a guess, made by putting other elements into another crystal's structure, and relaxing or resizing it with learned potentials", "space_group": "P-1", "cell": {"a": 6.114, "b": 6.282, "c": 13.87, "alpha": 85.62, "beta": 86.56, "gamma": 89.85}, "sites": [["Ba", "2i", 0.2333, 0.4782, 0.1101], ["Ba", "2i", 0.2668, 0.0152, 0.8903], ["Sb", "2i", 0.244, 0.977, 0.3633], ["Sb", "2i", 0.2581, 0.604, 0.6375], ["S", "2i", 0.152, 0.3622, 0.3699], ["S", "2i", 0.2207, 0.9593, 0.1937], ["S", "2i", 0.2779, 0.5243, 0.8068], ["S", "2i", 0.3441, 0.9921, 0.6348], ["F", "2i", 0.0002, 0.751, 0.0008], ["F", "2i", 0.4996, 0.252, 0.9989]]}}, "values": {"formation_energy_eV_per_atom": -2.002, "energy_above_hull_meV_per_atom": 0, "cohesive_energy_eV_per_atom": 4.41, "band_gap_eV": 1.92, "gap_is_direct": false, "least_direct_gap_eV": 2.07, "density_g_per_cm3": 4.54, "volume_Å3_per_atom": 25.03, "magnetic_order": "none", "formation_energy_with_spin_orbit_eV_per_atom": -1.998, "band_gap_with_spin_orbit_eV": 1.9, "least_direct_gap_with_spin_orbit_eV": 2.05, "dimensions_of_bonding": 2, "is_polar": false, "nearest_neighbours_Å": {"Sb–S": 2.37, "Ba–F": 2.64}, "neighbours": {"Ba1 and Ba2": "4 F at 2.64 to 2.65 Å and 5 S at 3.23 to 3.59 Å [1 more S at 4.16 to 4.20 Å]", "Sb1 and Sb2": "3 S at 2.37 to 2.53 Å [SbS₃ trigonal pyramid]", "S1 and S4": "2 Sb at 2.49 to 2.53 Å (104 to 105° apart) and 1 Ba at 3.49 to 3.59 Å", "S2 and S3": "1 Sb at 2.37 Å and 4 Ba at 3.23 to 3.33 Å", "F1 and F2": "4 Ba at 2.64 to 2.65 Å"}, "shortest_distances_of_other_pairs_Å": {"Sb–Sb": 3.9}, "lowest_mixture_of_other_formulas": [{"formula": "BaSb2S4", "space_group": "P2_1/c", "share_of_atoms": 0.7, "formation_energy_eV_per_atom": -1.015, "structure_is_from": "the Materials Project"}, {"formula": "BaF2", "space_group": "Fm-3m", "share_of_atoms": 0.3, "formation_energy_eV_per_atom": -4.222, "structure_is_from": "the Materials Project"}], "energy_above_that_mixture_meV_per_atom": -25}, "notes_on_the_results": {"notes": ["Through its 5 S and 4 F, each Ba shares faces with 4 Ba, edges with 4 Ba and 2 Sb, and corners with 4 Ba and 2 Sb. Through its 3 S, each Sb shares edges with 2 Ba, and corners with 2 Ba and 2 Sb (Sb–S–Sb 104 to 105°).", "The strongest bonds, judged by their lengths, form layers, and the shortest contact between those is Sb–S at 3.57 Å.", "The formation energy is relative to bcc Ba, rhombohedral Sb, orthorhombic S₈ and F₂ molecules.", "No moments survive from a start with parallel spins.", "The band gap is indirect, from a point near k = (0.21, 0.21, 0) to the zone-boundary point k = (0, 0.5, 0). The least direct gap lies at the zone-boundary point k = (0, 0.5, 0). Here k is in the reciprocal axes of the conventional cell."]}, "run_times": {"relaxation_and_ground_state": ["The learned potential PET-MAD, first guess at the structure, which DFT may not use (20 atoms): 16 s on 4 vCPUs (AMD EPYC).", "r²SCAN+rVV10 single point (20 atoms, 18 k-points, spin-polarised): 10 s on 16 vCPUs (AMD EPYC).", "r²SCAN+rVV10 single point (20 atoms, 16 k-points): 15 s on 4 vCPUs (AMD EPYC).", "r²SCAN+rVV10 relaxation, 2 runs (20 atoms): 22 s (18 k-points, 10 steps) and 22 s (96 k-points, 2 steps) on 16 vCPUs (AMD EPYC).", "r²SCAN+rVV10 single point with band energies, 2 runs (20 atoms, 24 k-points): 10 s (bands at 69 k-points) and 10 s (bands at 22 k-points) on 16 vCPUs (AMD EPYC).", "r²SCAN+rVV10+SOC single point with band energies (20 atoms, 16 k-points, bands at 14 k-points): 22 s on 16 vCPUs (AMD EPYC).", "Together these used 28 vCPU-minutes."]}}